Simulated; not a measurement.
{"property": "XPS core-level shifts at a defect", "host": "α-quartz SiO₂", "formula": "SiO2", "space_group": "P3_221", "defect": "an interstitial Ag", "symbol": "Ag_i(+1)", "charge": 1, "series": ["Core-level shifts of Ag in α-quartz SiO₂", "Core-level shifts of the host's atoms around an interstitial guest in α-quartz SiO₂"], "method": "Every value is calculated by DFT, and not measured, in the plane-wave PAW program VASP 6.6.1. The cell has 144 sites, on a lattice from r²SCAN in our DFT code, with one mean-value k-point, a cutoff of 410 eV and the PAW files Ag, O and Si_GW. The start is the lowest state of this charge in an earlier search of many sites, shapes and spins, in r²SCAN and HSE06. Its relaxation is in the meta-GGA r²SCAN, as a closed shell. That state's bonds, charges and core levels are used to choose at most three atoms, within 5.5 Å of the defect. On that structure, r²SCAN, the screened hybrid HSE06 and the GGA PBEsol give each one's binding energy as the difference of two total energies (ΔSCF), without and with a whole core hole. Its electron leaves the cell, the valence electrons relax, and the atoms and the other core electrons are held. The hole has no spin, and there is no spin–orbit coupling. Such an energy holds a constant of the PAW file, so only its shift is given, from a reference in the same supercell. Our own code aligns each cell with the perfect one by its far atoms' core levels, and takes out the potential of a charged defect's images, as Kumagai and Oba's point charges (Phys. Rev. B 89, 195205) in the crystal's calculated static permittivity. Bader charges are from critic2, with the smooth valence density summed in the whole density's basins, so they can differ from all-electron ones. The warm-ups start from neutral atoms' density, which in a charged cell draws a harmless warning from VASP's mixer (BRMIX).", "definitions": "A positive shift is to a higher binding energy. It's that between two peaks of one sample, with one Fermi level, in the limit of few defects. A defect that moves the Fermi level also moves all the peaks together, which isn't counted. A charged defect's own potential is counted, with no screening by free carriers or by a nearby defect of the other sign. The initial-state part is from the Kohn–Sham core level in the ground state, and the screening part is the rest, which is negative where the electrons screen the hole better than at the reference. The final state is the one that an SCF with a closed shell reached, and there are no satellites, widths or intensities. Few atoms lie beside a dilute defect, so a shift doesn't show that its peak could be seen. A small v is a vacancy.", "lab_check": "This method missed its lab check, whose mark was a mean miss of 25%. On 36 shifts of a host's atom with one or two known bonds changed, r²SCAN's mean miss was 0.63 eV, or 56% of the measured shifts' mean size (59% in HSE06 and 52% in PBEsol). Of the 34 that were measured at 0.3 eV or more, it gave 33 the right sign and 1 almost no shift, but it gave the smaller shift of Si–H in silicon the wrong sign. All are lines of O, C, Si, Ge or As, so no metal's line was checked, and none was measured at a lone defect in a bulk crystal. They are of the same bond at a surface, at an interface or in a film, where its strain, screening and charge differ. Our shift was too large in 13 of the 14 where our defect was charged (mostly O–H), and too small in 15 of the 22 where it was neutral. On 6 shifts between two forms of a guest, mostly in heavily doped or implanted samples, r²SCAN's mean miss was 2.55 eV (89%), with every sign right. Most of that miss is from two shifts in SiO₂ between forms of opposite charge, which it made about 2.5 times too large.", "known_error": "In our tests in r²SCAN, a cell about twice as large moved 35 shifts at 16 charged defects by a mean 0.02 eV (1.5% of their mean size) and at most 0.08, and 12 shifts at 6 neutral ones by a mean 0.04 eV (6%) and at most 0.15, at a deep defect in silicon. A cutoff of 600 eV with harder PAW files for the light elements moved 20 shifts by a mean 0.01 eV (0.7%). Like atoms' core levels in the perfect cells differ by up to 0.04 eV, and mostly by under 0.01, so a shift of under 0.1 eV means little. Searching 47 defects again, with three times the random moves, found a state that was over 0.1 eV lower at 5 of their 154 stable charges (3%), all in oxides.", "notes": ["In our tests on a few gas molecules, the frozen core of this PAW file for Si made Si 2p shifts about 10% larger than all-electron ΔSCF's in PySCF with bonds to F or Cl, and about 20% with bonds to O."], "lines": [{"line": "Ag 3d", "atom": "Ag1", "which": "the defect's own Ag", "neighbours_in_r²SCAN": "6 O at 2.23 to 2.61 Å", "Bader_charge_in_r²SCAN_e": 0.69, "against": "the line of Ag_Si(-1) in the same crystal", "note": "With the hole in the reference the far atoms feel only part of the charge that they do of a hole in the perfect crystal (70% in r²SCAN and 68% in PBEsol). So some charge may have fallen towards that hole, or another final state may lie close by, and this shift is less sure.", "shift_eV": {"r²SCAN": 0.39, "HSE06": -0.04, "PBEsol": 0.53}, "agreement_between_methods": "The three methods don't settle the sign, as at least one is within 0.1 eV of zero. They span 0.57 eV, or 178% of their mean size.", "parts_in_r²SCAN_eV": {"initial_state": -1.69, "screening": 2.08}, "alignment_and_images_included_in_r²SCAN_eV": 1.55, "reference_sites_in_r²SCAN": [{"neighbours": "4 O at 1.95 to 1.97 Å", "Bader_charge_e": 1.25}]}, {"line": "O 1s", "atom": "O3", "which": "the O whose bonds the defect changes most, or one of several such, which is on or near a site of its own, 2.2 Å from the nearest part of the defect", "neighbours_in_r²SCAN": "2 Si at 1.65 Å and 1 Ag at 2.23 Å", "Bader_charge_in_r²SCAN_e": -1.58, "against": "the line of O in the perfect crystal", "shift_eV": {"r²SCAN": 1.31, "HSE06": 1.33, "PBEsol": 1.33}, "agreement_between_methods": "The three methods agree on the sign. They span 0.02 eV, or 2% of their mean size.", "parts_in_r²SCAN_eV": {"initial_state": 1.69, "screening": -0.38}, "alignment_and_images_included_in_r²SCAN_eV": 0.84, "reference_sites_in_r²SCAN": [{"neighbours": "2 Si at 1.61 to 1.62 Å", "Bader_charge_e": -1.62}]}, {"line": "Si 2p", "atom": "Si8", "which": "of the Si at and around the defect, the one with the largest initial-state shift, which is on or near a site of its own, 2.9 Å from the nearest part of the defect", "neighbours_in_r²SCAN": "4 O at 1.59 to 1.65 Å", "Bader_charge_in_r²SCAN_e": 3.23, "against": "the line of Si in the perfect crystal", "shift_eV": {"r²SCAN": 1.19, "HSE06": 1.21, "PBEsol": 1.17}, "agreement_between_methods": "The three methods agree on the sign. They span 0.04 eV, or 3% of their mean size.", "parts_in_r²SCAN_eV": {"initial_state": 1.27, "screening": -0.08}, "alignment_and_images_included_in_r²SCAN_eV": 0.82, "reference_sites_in_r²SCAN": [{"neighbours": "4 O at 1.61 to 1.62 Å", "Bader_charge_e": 3.23}]}], "structure_in_r²SCAN": {"shape": "One Ag lies between the sites, with 6 O at 2.23 to 2.61 Å.", "largest_force_eV_per_Å": 0.03, "triplet_above_the_closed_shell_at_this_structure_and_k_point_eV": 4.91, "nearest_and_most_shifted_atoms": {"columns": "atom, x, y and z (Å from the defect's middle), Bader charge (e), and initial-state shift (eV; Ag 3d, O 1s and Si 2p) from its own site in the perfect crystal, or for one of the defect's own atoms from its reference", "rows": ["Ag1 0.000 0.000 0.000 +0.69 -1.69", "O2 1.961 1.033 -0.215 -1.58 +1.69", "O3 -1.876 -1.175 0.256 -1.58 +1.69", "O4 -1.642 0.325 -1.905 -1.61 +1.37", "O5 0.533 1.574 1.940 -1.61 +1.35", "O6 1.708 -1.298 -1.459 -1.61 +1.24", "O7 0.271 -2.119 1.499 -1.61 +1.23", "Si8 -2.735 -0.356 -0.892 +3.23 +1.27", "Si9 1.671 2.184 0.933 +3.23 +1.26", "Si10 2.790 -0.227 -0.876 +3.23 +1.10", "Si11 -1.198 -2.521 0.920 +3.23 +1.10", "O12 -0.907 2.785 -1.405 -1.61 +0.89", "Si13 -1.047 1.690 -2.589 +3.23 +1.00", "O14 -1.963 2.174 1.442 -1.61 +0.88", "Si15 -0.945 1.745 2.625 +3.23 +0.99", "O16 0.426 1.378 -3.172 -1.61 +0.81"]}, "references": {"Ag_Si(-1)": "One Ag lies on a 4-fold site of Si, with 4 O at 1.95 to 1.97 Å."}, "primitive_cell_Å": ["4.9192 0.0000 0.0000", "-2.4596 4.2602 0.0000", "0.0000 0.0000 5.4160"], "supercell_matrix": [[-2, 1, 0], [-2, -3, 0], [2, 1, 2]], "nearest_image_Å": 13}, "run_times": ["r²SCAN relaxation in VASP, with core levels and a triplet's single point, 2 runs (144 to 145 atoms): 463 to 2,493 s each on 16 vCPUs (AMD EPYC).", "r²SCAN relaxation of the perfect cell in VASP, with core levels and Bader charges (144 atoms): 271 s on 16 vCPUs (Intel Xeon).", "r²SCAN single point in VASP, and its Bader charges in critic2, 3 runs (144 to 145 atoms): 191 to 256 s each on 16 vCPUs (AMD EPYC, Intel Xeon).", "r²SCAN single points without a core hole and with each, in VASP, from a semilocal warm-up, 4 runs (144 to 145 atoms): 248 to 561 s each on 16 vCPUs (AMD EPYC, Intel Xeon).", "HSE06 single point without a core hole, in VASP, from a semilocal warm-up, 3 runs (144 to 145 atoms): 608 to 736 s each on 16 vCPUs (AMD EPYC, Intel Xeon).", "HSE06 single point with a core hole, in VASP, from a semilocal warm-up, 6 runs (144 to 145 atoms): 615 to 1,044 s each on 16 vCPUs (AMD EPYC).", "PBEsol single points without a core hole and with each, in VASP, from a semilocal warm-up, 4 runs (144 to 145 atoms): 152 to 601 s each on 16 vCPUs (AMD EPYC).", "PBEsol single point without a core hole, in VASP, from a semilocal warm-up (144 atoms): 74 s on 16 vCPUs (Intel Xeon)."]}